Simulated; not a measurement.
{"formula": "ScRhAgAu", "space_group": "Pmmm", "property": "plasma frequency and Fermi velocity", "method": {"name": "r²SCAN", "program": "The DFT code and BoltzTraP2 26.3.1", "known_error": "In our tests on 28 metals, its plasma frequencies missed the measured ones by 13% in the median and were mostly too high, most of all in the magnets Fe and FeSn, at 1.7 and 2.6 times the measured."}, "notes": ["BoltzTraP2 interpolated the bands from 504 irreducible k-points. The sums over the Fermi surface are at 300 K, without spin–orbit coupling. The plasma frequency is Drude's, unscreened. All electrons are taken to have one mean free path λ, which isn't calculated. Correlations that make electrons heavier are left out."], "structure": {"cell": {"a": 3.873, "b": 3.982, "c": 4.289}, "sites": [["Sc", "1a", 0, 0, 0], ["Rh", "1f", 0.5, 0.5, 0], ["Ag", "1g", 0, 0.5, 0.5], ["Au", "1d", 0.5, 0, 0.5]], "relaxed_in": "r²SCAN", "starting_structure": "a calculated one from the Alexandria database"}, "values": {"plasma_frequency_eV": 3.23, "rms_fermi_velocity_1e5_m_per_s": 7.11, "resistivity_times_mean_free_path_1e-16_ohm_m2": 35.4, "lowest_plasma_frequency_eV": 3.0, "highest_plasma_frequency_eV": 3.4, "resistivity_times_mean_free_path_along_best_axis_1e-16_ohm_m2": 32.8, "resistivity_times_mean_free_path_along_worst_axis_1e-16_ohm_m2": 40.2}, "ground_state": {"method": "r²SCAN", "program": "dft", "energy_above_hull_meV_per_atom": 37, "magnetic_order": "none"}, "notes_on_the_results": {"notes": ["The plasma frequency is 3.40 eV along b, 3.28 along a and 3.00 along c, with a root mean square of 3.23. On their own k-mesh, these sums have 0.13 states per eV and atom at the Fermi level.", "The resistivity times λ is 32.8 × 10⁻¹⁶ Ω m² along b, 34.0 along a and 40.2 along c, with a harmonic mean of 35.4."]}, "run_times": {"this_property": ["r²SCAN single point with band energies, 3 runs (4 atoms, 672 k-points): from 10 s (bands at 195 k-points) to 15 s (bands at 320 k-points) on 4 vCPUs (AMD EPYC), summing to 38 s.", "BoltzTraP2, band interpolation and Boltzmann transport, 2 runs (4 atoms, 3 bands): 5 s (195 irreducible k-points) and 7 s (504 irreducible k-points) on 4 vCPUs (AMD EPYC).", "Together these used 3.3 vCPU-minutes."]}}